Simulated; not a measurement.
{"formula": "BaNi2Si2", "space_group": "Cmcm", "property": "pair of antisites", "of": {"defect": "Ni and Si on each other's sites", "charge": 0}, "method": {"name": "r²SCAN supercell, relaxed in a fixed cell", "program": "dft", "known_error": "It wasn't checked against measurement; in our tests larger cells changed it by up to 0.52 eV, and may change it by more where the two atoms aren't neighbours or leave their sites."}, "notes": ["Two nearby atoms of unlike elements, from among Ba, Ni and Si, were exchanged in a supercell of 60 atoms that repeats every 10.0 Å, and all atoms were relaxed in the fixed cell."], "structure": {"cell": {"a": 6.45, "b": 5.326, "c": 11.484}, "sites": [["Ba", "4c", 0, 0.2029, 0.25], ["Ni", "8e", 0.204, 0, 0], ["Si", "8f", 0, 0.3113, 0.565]], "relaxed_in": "r²SCAN", "starting_structure": "a measured one from the Crystallography Open Database"}, "values": {"energy_to_exchange_two_nearby_atoms_eV": 2.38}, "ground_state": {"method": "r²SCAN", "program": "dft", "energy_above_hull_meV_per_atom": 0, "magnetic_order": "none"}, "notes_on_the_results": {"notes": ["The cheapest pair that stays exchanged is Ni–Si (2.24 Å), whose exchange takes 2.38 eV.", "The mean distance to the atoms that were nearest to each site goes from 2.26 to 2.36 Å with Si on Ni's site (3 Si and 1 Ni, which end at 2.13 to 2.49 Å) and from 2.31 to 2.32 Å with Ni on Si's site (2 Si and 3 Ni, which end at 2.13 to 2.44 Å).", "A learned potential (PET-OMat) gave DFT its first guesses, and found no other low minimum by pushing the atoms around this pair, leaving aside any in which it goes back. Also relaxed: Ni–Si (2.28 Å), 0.35 eV higher; Ba–Si (3.35 Å), 1.95 eV higher; Ba–Ni (5.60 Å), 3.23 eV higher. Part of that comparison is only on the relaxation's coarser k-points. Ba–Ni (3.34 Å), Ba–Ni (3.79 Å), Ba–Si (3.47 Å) and Ba–Si (3.86 Å) don't count, since on relaxing one of the two atoms goes back to its own site. Further pairs were relaxed only with that potential, which puts Ba–Si (3.66 Å) higher, though it can misrank them, but can't rule out Ba–Ni (5.09 Å) and Ba–Ni (5.29 Å)."]}, "run_times": {"this_property": ["The learned potential PET-OMat, relaxations of a supercell with an antisite pair, 2 runs (60 atoms): 52 s (7 defect positions) and 74 s (4 defect positions) on 16 vCPUs (AMD EPYC).", "r²SCAN relaxation in a fixed cell, 10 runs (60 atoms, 18 k-points): from 46 s (4 steps) to 5.9 min (22 steps) on 16 vCPUs (AMD EPYC), summing to 23 min.", "r²SCAN single point, 19 runs: from 38 s (10 atoms, 720 k-points) to 6.3 min (60 atoms, 120 k-points) on 16 vCPUs (AMD EPYC), summing to 41 min.", "r²SCAN single point (10 atoms, 108 k-points): 25 s on 4 vCPUs (AMD EPYC).", "Together these used 18 vCPU-hours.", "Its runs, timed or not, include those on the perfect crystal."]}}